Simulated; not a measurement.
{"formula": "Tl2SnGeCl6", "space_group": "Cm", "property": "spin–orbit splittings at the band edges", "method": {"name": "r²SCAN with spin–orbit coupling", "program": "dft", "known_error": "In our tests on 11 semiconductors with no atom heavier than tellurium, r²SCAN's split-off energies were typically 5% under the measured ones (in Carrier and Wei, arXiv:cond-mat/0403409), while its gaps are usually too narrow, and its spin splittings have had only one test against measurement (Sakano et al., arXiv:1205.3005)."}, "notes": ["The bands, and so the gap, were made self-consistent with spin–orbit coupling, with no atom moved.", "Coordinates of k are in the reciprocal axes of the conventional cell.", "The remaining notes are on the crystal's structure and ground state.", "Without spin–orbit coupling, the gap in r²SCAN+rVV10 of a halide of Tl or Pb is typically about 10% too narrow.", "With spin–orbit coupling a gap in r²SCAN+rVV10 is usually too narrow, so it needn't be nearer the real one than the gap without."], "caution": "The crystal's structure or ground state is in some doubt; see the notes after the results.", "values": {"r²SCAN_gap_without_the_coupling_eV": 3.21, "r²SCAN_gap_with_the_coupling_eV": 3.04, "valence_top_at": "near k = (0.61, 0.01, −0.03)", "conduction_bottom_at": "near k = (1, 0.11, 0)", "valence_spin_splitting_meV": 28, "conduction_spin_splitting_meV": 54, "conduction_spin_splitting_coefficient_α_eV_Å": 0.31}, "structure": {"cell": {"a": 15.984, "b": 7.373, "c": 8.105, "beta": 139.68}, "sites": [["Tl", "2a", 0, 0, 0], ["Tl", "2a", 0.4734, 0, 0.5469], ["Sn", "2a", 0.6988, 0, 0.3197], ["Ge", "2a", 0.185, 0, 0.767], ["Cl", "2a", -0.0245, 0, 0.5573], ["Cl", "2a", 0.4542, 0, -0.0823], ["Cl", "4b", 0.1283, 0.2379, 0.4982], ["Cl", "4b", 0.2, 0.2419, 0.1105]], "relaxed_in": "r²SCAN+rVV10", "starting_structure": "a calculated one from the Alexandria database"}, "ground_state": {"method": "r²SCAN+rVV10", "program": "dft", "energy_above_hull_meV_per_atom": 65, "magnetic_order": "none"}, "notes_on_the_results": {"notes": ["Without the coupling, neither edge is a threefold level that lies clear of the other bands, so no split-off energy is given.", "Spins at the valence edge: the band's two branches lie 28 meV apart. The edge is a valley away from the k-points at which time reversal makes them meet, so it has no linear coefficient. Of such points the band comes nearest to the edge at the zone-boundary point k = (1, 0, 0), 26 meV lower, near which its branches part by 2αk, with α of 0.10 eV Å along [1 0 3], 0.07 along [0 1 0], and next to nothing at right angles to both.", "Spins at the conduction edge: the band's two branches lie 54 meV apart. The edge lies 0.095 Å⁻¹ from the zone-boundary point k = (1, 0, 0), where time reversal makes them meet, and 14 meV lower than the band there. Near that point they part by 2αk, with a linear coefficient α of 0.31 eV Å roughly across [2 0 3] and next to nothing along it. The spins mix Rashba's pattern with Dresselhaus's. Their component along any one axis makes up at most 54% of their squared length, with each direction of k weighted by its splitting squared. But the spin–orbit field that splits the branches keeps less to one axis than the spins do, since they follow it more fully along some axes than along others. The field's share, which is the largest α² over the sum of α² along α's three principal axes, is 51%, and counts as the overall share. Rashba's pattern makes up 38% of the spins' squared length, with the same weights.", "The remaining notes are on the crystal's structure and ground state.", "The crystal's relaxation moved far from the starting structure."]}, "run_times": {"this_property": ["r²SCAN single point, 2 runs (10 atoms): 14 s (30 k-points) and 25 s (144 k-points) on 4 vCPUs (Intel Xeon).", "r²SCAN single point with band energies (10 atoms, 30 k-points, bands at 78 k-points): 21 s on 16 vCPUs (Intel Xeon).", "r²SCAN single point with band energies (10 atoms, 30 k-points, bands at 15 k-points): 18 s on 4 vCPUs (Intel Xeon).", "r²SCAN+SOC single point with band energies (10 atoms, 30 k-points, with a search for the band edges over many further k-points): 81 s on 16 vCPUs (Intel Xeon).", "Together these used 31 vCPU-minutes."]}}